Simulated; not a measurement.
{"formula": "MgCrO4", "space_group": "Cmcm", "property": "elastic stiffness", "method": {"name": "r²SCAN, from the stresses under strains of about 1% with the atoms relaxed, at 0 K", "program": "dft", "known_error": "In our tests of r²SCAN on semiconductors and insulators without moments, the bulk modulus was typically 6% from the measured one (167 crystals), and the shear modulus 4%, mostly too high (57)."}, "notes": ["The constants are the independent ones, in Voigt's notation, with x along a and y in the plane of a and b.", "The first three moduli are a polycrystal's, as Hill's means of Reuss's and Voigt's bounds, and they give the sound speeds and the Debye temperature. The hydrostatic bulk modulus is a single crystal's, in the limit of zero pressure. The minimum conductivity is Cahill's estimate of what vibrations alone would carry in the same solid fully disordered, at high temperature, and isn't the crystal's.", "An elastically stable crystal can still have unstable vibrations.", "The remaining notes are on the crystal's structure and ground state.", "In a chromate or an alkali metal's vanadate, the gap in r²SCAN can be too wide, as four were by 15 to 23% in our tests."], "structure": {"cell": {"a": 5.485, "b": 8.314, "c": 6.345}, "sites": [["Mg", "4a", 0, 0, 0], ["Cr", "4c", 0, 0.3587, 0.25], ["O", "8f", 0, 0.2467, 0.0438], ["O", "8g", 0.2479, 0.973, 0.25]], "relaxed_in": "r²SCAN", "starting_structure": "a calculated one from the Materials Project"}, "values": {"bulk_modulus_GPa": 71.9, "shear_modulus_GPa": 48.1, "young_modulus_GPa": 118, "poisson_ratio": 0.23, "elastically_stable": true, "elastic_constants_GPa": {"C11": 212, "C12": 50.9, "C13": 51.1, "C22": 118, "C23": 27.6, "C33": 102, "C44": 47.1, "C55": 57.2, "C66": 41.1}, "density_g_per_cm3": 3.22, "hydrostatic_bulk_modulus_GPa": 66.9, "bulk_modulus_bounds_GPa": [66.9, 76.9], "shear_modulus_bounds_GPa": [46.9, 49.3], "universal_anisotropy_index": 0.41, "bulk_over_shear_modulus": 1.5, "young_moduli_along_x_y_z_GPa": [174, 103, 87.9], "linear_compressibilities_along_x_y_z_per_TPa": [1.47, 6.11, 7.39], "longitudinal_sound_speed_km_per_s": 6.5, "transverse_sound_speed_km_per_s": 3.86, "mean_sound_speed_km_per_s": 4.28, "debye_temperature_K": 555, "minimum_lattice_thermal_conductivity_W_per_m_K": 1.5}, "ground_state": {"method": "r²SCAN", "program": "dft", "energy_above_hull_meV_per_atom": 0, "magnetic_order": "none"}, "run_times": {"this_property": ["r²SCAN relaxation in a fixed cell for the elastic constants, 6 runs (12 atoms, 144 k-points, 5 steps): 7 to 11 s each on 16 vCPUs, summing to 51 s.", "r²SCAN relaxation in a fixed cell for the elastic constants (12 atoms, 144 k-points, 2 steps): 10 s on 4 vCPUs (Intel Xeon Platinum 8488C).", "Together these used 14 vCPU-minutes."]}}